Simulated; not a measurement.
{"formula": "Nb4Fe2In5", "space_group": "P2/m", "property": "altermagnetism and spin splitting", "method": {"name": "r²SCAN", "program": "dft", "known_error": "Its classing of a given order agreed with a second analysis for all 137 antiferromagnets in our tests, so it is as sure as the calculated order and structure."}, "notes": ["In the calculated order, spins are opposed in all of the Fe–Fe pairs at 2.53 Å and in none at 3.12 Å. The real crystal's pattern can be another.", "The remaining notes are on the crystal's structure and ground state.", "r²SCAN puts the magnetic metals Cr, Fe and Co too low in energy beside many of their compounds, so one that has been made can seem unstable, most of all where that element is among its competing phases.", "r²SCAN can give a metal moments that are too large, or that the real one lacks, and can choose the wrong order."], "values": {"is_altermagnet": false, "largest_spin_moment_within_a_sphere_μB": 2.02}, "structure": {"cell": {"a": 7.331, "b": 3.123, "c": 9.003, "beta": 94.89}, "sites": [["Nb", "2m", 0.3127, 0, 0.1553], ["Nb", "2m", 0.2952, 0, 0.5613], ["Fe", "2n", 0.4288, 0.5, 0.3669], ["In", "1b", 0, 0.5, 0], ["In", "2n", 0.0411, 0.5, 0.3329], ["In", "2n", 0.3441, 0.5, 0.8597]], "relaxed_in": "r²SCAN", "starting_structure": "a calculated one from the Alexandria database"}, "ground_state": {"method": "r²SCAN", "program": "dft", "energy_above_hull_meV_per_atom": 75, "magnetic_order": "antiferromagnetic"}, "notes_on_the_results": {"notes": ["It isn't an altermagnet, since a translation takes one spin's atoms to the other's, which makes the two spins' bands the same at every k-point. None of the orders that were searched is one."]}}